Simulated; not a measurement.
{"formula": "BaPd2Sb2", "space_group": "I4/mmm", "property": "electron–phonon coupling and superconductivity", "method": {"name": "An attempt at harmonic phonons and their coupling to the electrons by linear response in r²SCAN, without spin–orbit coupling", "program": "dft", "known_error": "In our tests, several metals that have been made had an imaginary phonon in PBEsol, and of the 48 that didn't, three had one in r²SCAN."}, "notes": ["The second relaxation and the linear response have no dispersion forces."], "caution": "The crystal's structure or ground state is in some doubt; see the notes after the results.", "values": {"electron_phonon_coupling_lambda": null, "superconducting_temperature_K": null}, "structure": {"cell": {"a": 4.715, "c": 11.056}, "sites": [["Ba", "2a", 0, 0, 0], ["Pd", "4d", 0, 0.5, 0.25], ["Sb", "4e", 0, 0, 0.3653]], "relaxed_in": "r²SCAN+rVV10", "starting_structure": "a calculated one from the Materials Project"}, "ground_state": {"method": "r²SCAN+rVV10", "program": "dft", "energy_above_hull_meV_per_atom": 12, "magnetic_order": "none"}, "notes_on_the_results": {"notes": ["No value is given. In r²SCAN it has an imaginary harmonic phonon, of 4.4i meV at Γ. The crystal may distort, or be held by its atoms' own motion, or the functional may be wrong. A mode this small can also come from too few k-points. Over the two modes of that frequency, Pd has 67% of the atoms' mean square displacement and Sb 33%. That displacement is 100% in the plane of a and b. Of the mean square motion between Pd and its nearest neighbours (Sb), 2% is along the bonds and the rest across them. For the linear response, the crystal was first relaxed again in r²SCAN, where its volume is 1.7% larger.", "The remaining notes are on the crystal's structure and ground state.", "The crystal lies 12 meV per atom above another structure of this formula, one from the Materials Project in space group P4/nmm."]}, "run_times": {"this_property": ["r²SCAN single point, 2 runs (5 atoms): 5 s (75 k-points) and 13 s (864 k-points) on 4 vCPUs (AMD EPYC).", "r²SCAN relaxation (5 atoms, 400 k-points, 5 steps): 15 s on 4 vCPUs (AMD EPYC).", "r²SCAN DFPT electron–phonon coupling with its ground state, Boltzmann resistivity and Eliashberg equations, stopped early after an imaginary phonon (5 atoms, 243 k-points, 9-point q-mesh): 56 s on 16 vCPUs (AMD EPYC).", "Together these used 17 vCPU-minutes."]}}